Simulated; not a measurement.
{"step": "CH3CH(CH3)NCHCHNH* → CH3CH(CH3)NCHCHN* + H*", "face": "NiSi(111)", "about": "Part of a network of reactions for the thermal atomic layer deposition of NiSi on itself. The slab was cut from the crystal at rev-vdW-DF2's lattice (a = 5.156, b = 3.364, c = 5.600 Å), and is 8.2 Å thick, with its lowest 57% of atoms held and Ni and Si outermost. In rev-vdW-DF2 it had the lowest surface energy, by only 1 to 3%, of 39 endings of 9 low-index faces that aren't polar, each in its smallest cell, at chemical potentials midway between those of the film's equilibria with its two neighbouring solids. In rev-vdW-DF2's tests of this slab with Cl, CO and an adatom, a finer k-mesh than the energies' moved an energy of adsorption by up to 0.01 eV (0.8%), a wider cell (where the site was the same) by 0.009 eV (0.7%), and more held layers by 0.03 eV (2.3%), where the percentages are of those energies' mean size.", "method": "Plane-wave PAW DFT in our DFT code. rev-vdW-DF2 made the structures and vibrations, from starts that learned potentials proposed, and r²SCAN+rVV10, optB88-vdW and RPBE are single points on those structures. optB88-vdW is close kin to rev-vdW-DF2, so their agreement shows little, and RPBE has no dispersion, so it binds large fragments too weakly. A star marks what is adsorbed. Each fragment is alone in its cell on a clean face, where a film that grows is crowded and rough. Energies are electronic, with no zero-point energy unless they say so. The slab is Ni42Si48, with its lowest 51 atoms held, in a cell of 1.16 nm² by 25 Å, with a dipole correction. Its k-mesh is 2×2 shifted for structures and 3×3 shifted for energies, which are extrapolated from a Gaussian smearing of 0.2 eV. Each energy had a search for lower electronic states. rev-vdW-DF2's also tested for a magnet, and the other methods have spin only where it found one. Wavenumbers are with the slab held still, so by the reduced mass the stretch of a bond to one of its atoms is too low, by up to about half where that atom is much the lighter. Reactants and products are each at their lowest found, and apart, from runs that aren't among those timed here. Free molecules and solids were relaxed in rev-vdW-DF2 too, in cells and meshes of their own, and each method has one cutoff for them and the slab. Atoms count as bonded within 1.22 times the sum of their covalent radii plus 0.1 Å, and hollows of different stacking aren't told apart.", "search": "The learned potential PET-MAD began 18 scans and 40 guesses with the bonds half made, and refined the lowest, which it also tried at 24 other places. Another learned potential climbed from 32 copies of the lowest tops. DFT tried 1 of the lowest paths, and a lower one may exist. Moves between sites and conformers are taken to be faster than the step. One calculator jumped between all these structures, which is the likely cause of any warning on its trajectory's energy.", "known_errors": ["Against 15 barriers of small molecules on Ru, Rh, Ir and NiAl, derived from measurements (three are those of functionals that match molecular beams, one of them RPBE), the mean absolute error was 0.41 eV (46% of the mean size) in rev-vdW-DF2, 0.50 (55%) in r²SCAN+rVV10, 0.35 (39%) in optB88-vdW and 0.16 (18%) in RPBE. On average rev-vdW-DF2 put the 7 from the gas 0.56 eV (77%) too low, the 5 splittings on the surface 0.29 eV (31%) too low and the 3 recombinations 0.28 eV (22%) too high. In rev-vdW-DF2, 29 differences between them of over 0.2 eV (0.87 on average) were 58% off, and 86% had the right sign. So rev-vdW-DF2 missed our pass mark (0.2 eV and 25%, with differences under 50% off and 85% right in sign). RPBE met it. Trends between faces are barely tested. No measured case had a halogen, a precursor or a large ligand, or was on Mo or a silicide.", "A random 162 steps were searched again on PET-MAD alone, about three times as hard and from another seed. In rev-vdW-DF2 its top was over 0.1 eV lower (about 14% of a typical barrier) in 24, and that much higher in 11. Only 10 of the lower ones were converged saddles that lead to the products, and those were at most 0.5 eV lower.", "As a test of the program alone, VASP made r²SCAN+rVV10 single points on the same structures for 1099 steps of smaller fragments without spin. Its barriers differed from our DFT code's by a mean 0.004 eV (0.6% of their mean size), and by at most 0.03."], "outcome": "The top is a saddle that was converged on DFT's forces, with a negative curvature along its mode. DFT relaxations from its two sides gave the structures before and after it. Those could stop at 0.05 eV/Å, so either may be a shelf and no true minimum.", "top_above_the_reactants_eV": {"rev-vdW-DF2": 1.27, "r²SCAN+rVV10": 1.47, "optB88-vdW": 1.24, "RPBE": 1.11, "range": "0.36 eV, 28% of their mean size (0.23 eV without RPBE)"}, "top_above_the_free_molecule_eV": {"rev-vdW-DF2": -2.34, "r²SCAN+rVV10": -2.67, "optB88-vdW": -2.33, "RPBE": -0.78, "range": "1.89 eV, 93% of their mean size (0.34 eV without RPBE)", "signs": "agree"}, "reaction_energy_eV": {"rev-vdW-DF2": 0.16, "r²SCAN+rVV10": 0.25, "optB88-vdW": 0.02, "RPBE": -0.04, "range": "0.29 eV, 247% of their mean size (0.23 eV without RPBE)", "signs": "differ, but only by RPBE's"}, "rates": {"about": "By transition-state theory, at kT/h over the highest in free energy of the top and the two sides, with no tunnelling, diffusion or count of equivalent paths. Where two fragments meet, a constant is per site, and is to be multiplied by both coverages. The adsorbate's atoms vibrate harmonically on a rigid slab, with imaginary modes and those under 50 cm⁻¹ raised to that, which understates the entropy of what is loosely bound.", "°C": [200, 300, 400], "forward": {"rev-vdW-DF2_zero_point_change_to_the_top_eV": -0.2, "rev-vdW-DF2_prefactor_over_the_top_at_300_°C_per_s": "6.4e+13", "log10_rate_constant_per_s": {"rev-vdW-DF2": [2.3, 4.4, 5.9], "r²SCAN+rVV10": [0.2, 2.7, 4.4], "optB88-vdW": [2.7, 4.7, 6.2], "RPBE": [4.0, 5.8, 7.1], "range": [3.8, 3.1, 2.7], "range_without_RPBE": [2.5, 2.0, 1.8]}}, "backward": {"rev-vdW-DF2_zero_point_change_to_the_top_eV": -0.08, "rev-vdW-DF2_prefactor_over_the_top_at_300_°C_per_s": "7.5e+12", "log10_rate_constant_per_s": {"rev-vdW-DF2": [1.9, 3.9, 5.3], "r²SCAN+rVV10": [0.7, 2.9, 4.4], "optB88-vdW": [0.7, 2.9, 4.4], "RPBE": [1.5, 3.5, 4.9], "range": [1.2, 1.0, 0.9], "range_without_RPBE": [1.2, 1.0, 0.9]}}, "from_the_gas": {"about": "Of an ideal gas that is trapped at every collision, and then either leaves or takes this step, on 15 sites a nm².", "collisions_per_site_and_s_at_10_Pa": [8200.0, 7400.0, 6800.0], "log10_chance_per_collision": {"rev-vdW-DF2": [0.0, 0.0, 0.0], "r²SCAN+rVV10": [0.0, 0.0, 0.0], "optB88-vdW": [0.0, 0.0, 0.0], "RPBE": [0.0, 0.0, -0.1], "range": [0.0, 0.0, 0.1], "range_without_RPBE": [0.0, 0.0, 0.0]}}}, "in_rev-vdW-DF2": {"apart": {"CH3CH(CH3)NCHCHNH*": "N to 1 Si; C to 1 Si (×2); N to 1 Ni and 1 Si", "CH3CH(CH3)NCHCHN*": "N to 1 Si; N to 2 Si", "H*": "H to 1 Si"}, "along_the_path": {"before": {"eV_against_the_top_on_the_structures_mesh": -0.75, "parting_N16–H17_Å": 1.03, "bonded": "N to 1 Si; N to 2 Si"}, "top": {"eV_against_the_top_on_the_structures_mesh": 0.0, "parting_N16–H17_Å": 1.46, "bonded": "N to 1 Si; N to 2 Si; H to 1 Ni"}, "after": {"eV_against_the_top_on_the_structures_mesh": -0.5, "parting_N16–H17_Å": 2.36, "bonded": "N to 1 Si; N to 2 Si; H to 1 Ni and 1 Si"}}, "at_the_top": {"bonds_to_the_slab_Å": {"N11–Si(s)": [1.78], "N16–Si(s)": [1.85, 1.87], "H17–Ni(s)": [1.77]}, "own_bonds_Å": {"C1–C5": 1.53, "C5–C7": 1.53, "C5–N11": 1.5, "N11–C12": 1.38, "C12–C14": 1.35, "C14–N16": 1.42}, "bader_charge_e": -1.88, "bader_charges_e": {"C1": 0.02, "C5": 0.32, "C7": 0.02, "N11": -1.42, "C12": 0.39, "C14": 0.31, "N16": -1.68}, "work_function_eV": {"clean": 4.92, "with_it": 4.2}, "d_band_centre_of_the_bonded_atoms_when_clean_eV": -1.9, "largest_move_of_a_slab_atom_Å": 0.43, "wavenumbers_cm-1": "1234i 34 75 96 115 173 180 225 227 295 327 391 410 421 443 553 601 677 707 740 843 875 902 922 967 983 1023 1083 1117 1146 1175 1270 1298 1349 1359 1371 1382 1425 1432 1444 1448 1580 2858 2935 2942 3000 3006 3010 3014 3063 3082", "structure_Å": "C1 0.00 0.00 3.30; H2 -0.63 -0.44 4.09; H3 -0.66 0.51 2.59; H4 0.65 0.75 3.77; C5 0.85 -1.05 2.59; H6 1.47 -0.52 1.84; C7 1.82 -1.79 3.52; H8 2.41 -2.52 2.94; H9 1.30 -2.32 4.32; H10 2.51 -1.07 3.98; N11 0.00 -1.99 1.80; C12 -0.86 -2.77 2.55; H13 -0.74 -2.67 3.63; C14 -1.82 -3.64 2.15; H15 -2.37 -4.21 2.90; N16 -2.16 -3.88 0.80; H17 -3.51 -4.32 0.47; Si(s) 0.41 -2.06 0.06; Si(s) -2.66 -2.52 -0.38; Si(s) -1.06 -4.91 -0.28; Ni(s) -4.85 -3.65 -0.49"}}, "notes": ["No barrier was sought between the gas and its adsorbed state."], "doubts": ["Some of these results are doubtful; see the notes after them."], "notes_on_the_results": {"doubts": ["CH3CH(CH3)NCHCHNH* moves an atom of the slab by 0.79 Å, so it doesn't simply lie on the face as that was cut."]}, "run_times": ["a search for a fragment's poses with the learned potential PET-MAD (107 atoms): 1,038 s on 16 vCPUs (AMD EPYC).", "a search for a step's saddles with the learned potential PET-MAD (107 atoms): 1,593 s on 16 vCPUs (AMD EPYC).", "rev-vdW-DF2 search for a saddle and its ends in our DFT code, with the learned potential PET-MAD choosing the steps (107 atoms): 410 s on 16 vCPUs (AMD EPYC).", "rev-vdW-DF2 relaxation of a slab in our DFT code (90 atoms): 40 s on 16 vCPUs (AMD EPYC).", "rev-vdW-DF2 single point on a slab in our DFT code, with a search for lower electronic states, 3 runs (90 to 107 atoms): 27 to 419 s each on 16 vCPUs (AMD EPYC).", "r²SCAN+rVV10 single point on a slab in our DFT code, with a search for lower electronic states, 2 runs (90 to 107 atoms): 126 to 143 s each on 16 vCPUs (AMD EPYC).", "optB88-vdW single point on a slab in our DFT code, with a search for lower electronic states, 2 runs (90 to 107 atoms): 44 to 101 s each on 16 vCPUs (AMD EPYC).", "RPBE single point on a slab in our DFT code, with a search for lower electronic states, 2 runs (90 to 107 atoms): 29 to 54 s each on 16 vCPUs (AMD EPYC).", "searches for saddles and their ends with a learned potential, and not DFT (107 atoms): 28 s on one shared H100.", "rev-vdW-DF2 force constants of an adsorbate by finite differences in our DFT code, 3 runs (107 atoms): 523 to 937 s each on 16 vCPUs (AMD EPYC)."]}